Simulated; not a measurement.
{"formula": "YSc2GeC", "space_group": "P4/mmm", "property": "orbital make-up of the electronic states", "method": {"name": "r²SCAN, with Löwdin's projections of the states", "program": "our DFT code", "known_error": "In our tests on 61 crystals, our DFT code and VASP agreed within 0.05 eV on a centre and 1 point on a share nine times in ten, but another choice of orbitals often changes a share by 10 to 60% of itself, and typically moves a centre by 0.1 eV, or by 0.3 for an early metal's d and 0.7 for a metal's p."}, "notes": ["Our DFT code projects the states on free atoms' orbitals, made orthogonal by Löwdin's method, and our own script averages over energy, so counts and shares are approximate.", "A shell's centre is the mean energy of the middle 80% of its filled states, over all its element's atoms, and its marks are the means around their 10% and 90% points. Its count includes its share of the bonds, so a formally empty shell has one too.", "Energies are from the Fermi level, and states are counted down to −17 eV. A shell may have gaps between its marks, so its centre is a mean and needn't be a level. Weight in a distant band can pull a mark far out, and the centre too.", "Densities of states are of both spins, and are converged to about 5%, except beside narrow peaks and in dips. Those at the Fermi level are averaged over about 0.1 eV, so beside a steep edge they take in its tail.", "The rest of the states lies in shells that aren't named, such as most elements' outer s, or in no orbital, as between the atoms. Most metals' empty p shells aren't projected on, so their neighbours' counts and shares take in part of that weight.", "The d shells of Y and Sc are wide enough to take in part of the neighbours' states, so their weight in the filled states and at the Fermi level can be too high."], "structure": {"cell": {"a": 4.467, "c": 4.783}, "sites": [["Y", "1a", 0, 0, 0], ["Sc", "2e", 0, 0.5, 0.5], ["Ge", "1c", 0.5, 0.5, 0], ["C", "1b", 0, 0, 0.5]], "relaxed_in": "r²SCAN", "starting_structure": "a calculated one from the Alexandria database"}, "values": {"filled_shells": {"Y 4d": {"electrons_per_atom": 2.1, "centre_eV": null, "lower_mark_eV": null, "upper_mark_eV": -0.7}, "Sc 3d": {"electrons_per_atom": 1.8, "centre_eV": -2.39, "lower_mark_eV": null, "upper_mark_eV": -0.3}, "Ge 4s": {"electrons_per_atom": 1.4, "centre_eV": -8.76, "lower_mark_eV": -9.1, "upper_mark_eV": -8.0}, "Ge 4p": {"electrons_per_atom": 3.3, "centre_eV": -2.62, "lower_mark_eV": -4.1, "upper_mark_eV": -1.9}, "C 2p": {"electrons_per_atom": 3.5, "centre_eV": -2.93, "lower_mark_eV": -4.3, "upper_mark_eV": -1.9}}, "states_at_the_fermi_level_per_eV_per_atom": 0.47, "mean_states_per_eV_per_atom_in_ranges_from_the_fermi_level": {"−1.5 to 0 eV": 0.18, "−0.3 to 0 eV": 0.38, "0 to 0.3 eV": 0.54, "0 to 1.5 eV": 0.89}, "shares_at_the_fermi_level_percent": {"Sc 3d": 67, "Y 4d": 25, "C 2p": 2, "Ge 4p": 1, "the rest": 5}, "states_at_the_fermi_level_per_eV_per_atom_of_its_element": {"Y 4d": 0.59, "Sc 3d": 0.79, "Ge 4s": 0.006, "Ge 4p": 0.017, "C 2p": 0.036}}, "ground_state": {"method": "r²SCAN", "program": "our DFT code", "energy_above_hull_meV_per_atom": 109, "magnetic_order": "none"}, "notes_on_the_results": {"notes": ["Part of Y 4d lies far down, among the s bands, which pull its lower mark down to −8.5 eV, and can pull its centre too, which comes out at −3.07 eV, so neither is given as a value.", "Part of Sc 3d lies far down, among the s bands, which pull its lower mark down to −6.7 eV, so that isn't given as a value.", "Within 1.5 eV of the Fermi level the density of states, per eV and atom and averaged over about 0.1 eV, is highest (1.23) at +1.10 eV. Within 1.5 eV of the Fermi level it is lowest (0.037) at −0.95 eV."]}, "run_times": {"this_property": ["Our DFT code, r²SCAN single point with density of states (5 atoms, 8×8×8 k-mesh, 3,150-point k-mesh for the density of states): 49 s on 4 vCPUs (Intel Xeon)."]}}